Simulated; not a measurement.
{"formula": "Ag5Sb4", "space_group": "I4/mmm", "property": "plasma frequency and Fermi velocity", "method": {"name": "r²SCAN", "program": "The DFT code and BoltzTraP2 26.3.1", "known_error": "In our tests on 28 metals, its plasma frequencies missed the measured ones by 13% in the median and were mostly too high, most of all in the magnets Fe and FeSn, at 1.7 and 2.6 times the measured."}, "notes": ["BoltzTraP2 interpolated the bands from 1851 irreducible k-points. The sums over the Fermi surface are at 300 K, without spin–orbit coupling. The plasma frequency is Drude's, unscreened. All electrons are taken to have one mean free path λ, which isn't calculated. Correlations that make electrons heavier are left out."], "values": {"plasma_frequency_eV": 5.35, "rms_fermi_velocity_1e5_m_per_s": 8.97, "resistivity_times_mean_free_path_1e-16_ohm_m2": 16.2, "lowest_plasma_frequency_eV": 5.03, "highest_plasma_frequency_eV": 5.95, "resistivity_times_mean_free_path_along_best_axis_1e-16_ohm_m2": 13.6, "resistivity_times_mean_free_path_along_worst_axis_1e-16_ohm_m2": 17.9}, "structure": {"cell": {"a": 9.494, "c": 4.381}, "sites": [["Ag", "2a", 0, 0, 0], ["Ag", "8h", 0.3407, 0.3407, 0], ["Sb", "8i", 0.2995, 0, 0]], "relaxed_in": "r²SCAN", "starting_structure": "a calculated one from the Alexandria database"}, "ground_state": {"method": "r²SCAN", "program": "dft", "energy_above_hull_meV_per_atom": 145, "magnetic_order": "none"}, "notes_on_the_results": {"notes": ["The plasma frequency is 5.03 eV in the ab plane and 5.95 along c, with a root mean square of 5.35. On their own k-mesh, these sums have 0.30 states per eV and atom at the Fermi level.", "The resistivity times λ is 17.9 × 10⁻¹⁶ Ω m² in the ab plane and 13.6 along c, with a harmonic mean of 16.2."]}, "run_times": {"this_property": ["r²SCAN single point with band energies (9 atoms, 320 k-points, bands at 48 k-points): 24 s on 4 vCPUs (Intel Xeon).", "r²SCAN single point with band energies, 9 runs (9 atoms, 320 k-points): from 19 s (bands at 110 k-points) to 46 s (bands at 926 k-points) on 16 vCPUs (Intel Xeon), summing to 4.6 min.", "BoltzTraP2, band interpolation and Boltzmann transport, 5 runs (9 atoms, 8 bands): from 11 s (48 irreducible k-points) to 31 s (1,851 irreducible k-points) on 4 vCPUs (AMD EPYC), summing to 79 s.", "Together these used 81 vCPU-minutes."]}}